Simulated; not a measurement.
{"formula": "Ag5PS4Br2", "space_group": "Amm2", "property": "orbital make-up of the electronic states", "method": {"name": "r²SCAN, with Löwdin's projections of the states", "program": "our DFT code", "known_error": "In our tests on 61 crystals, our DFT code and VASP agreed within 0.05 eV on a centre and 1 point on a share nine times in ten, but another choice of orbitals often changes a share by 10 to 60% of itself, and typically moves a centre by 0.1 eV, or by 0.3 for an early metal's d and 0.7 for a metal's p."}, "notes": ["Our DFT code projects the states on free atoms' orbitals, made orthogonal by Löwdin's method, and our own script averages over energy, so counts and shares are approximate.", "A shell's centre is the mean energy of the middle 80% of its filled states, over all its element's atoms, and its marks are the means around their 10% and 90% points. Its count includes its share of the bonds, so a formally empty shell has one too.", "Energies are from the valence-band top, and states are counted down to −12 eV, or −17 for P 3p, S 3p and Br 4p. A shell may have gaps between its marks, so its centre is a mean and needn't be a level. Weight in a distant band can pull a mark far out, and the centre too.", "The shares of the highest filled and the lowest empty state are means over any states that are degenerate with them. Those within 0.3 eV can differ, since a flatter band nearby can outweigh that state.", "These states are calculated without spin–orbit coupling, which would split Br 4p.", "The remaining notes are on the crystal's structure and ground state.", "r²SCAN puts Cu's and Ag's filled d levels too high, so such a compound's gap is typically 0.6 to 1.1 eV too narrow, and can close."], "caution": "Some of these results are doubtful; see the notes after them.", "values": {"filled_shells": {"Ag 4d": {"electrons_per_atom": 9.9, "centre_eV": -2.85, "lower_mark_eV": -4.1, "upper_mark_eV": -1.2}, "P 3p": {"electrons_per_atom": 2.8, "centre_eV": null, "lower_mark_eV": null, "upper_mark_eV": -3.1}, "S 3p": {"electrons_per_atom": 4.7, "centre_eV": -3.16, "lower_mark_eV": null, "upper_mark_eV": -0.5}, "Br 4p": {"electrons_per_atom": 5.6, "centre_eV": -2.48, "lower_mark_eV": -4.3, "upper_mark_eV": -0.5}}, "shares_within_0.3_eV_of_the_valence_band_top_percent": {"S 3p": 44, "Ag 4d": 31, "Br 4p": 22, "the rest": 3}, "shares_within_0.3_eV_of_the_conduction_band_bottom_percent": {"S 3p": 12, "Ag 4d": 3, "Br 4p": 2, "P 3p": 1, "the rest": 82}, "shares_of_the_highest_filled_state_percent": {"S 3p": 46, "Ag 4d": 27, "Br 4p": 24, "the rest": 2}, "shares_of_the_lowest_empty_state_percent": {"S 3p": 8, "Ag 4d": 3, "P 3p": 1, "the rest": 87}}, "structure": {"cell": {"a": 7.507, "b": 11.288, "c": 6.387}, "sites": [["Ag", "2a", 0, 0, 0], ["Ag", "8f", 0.2892, 0.1922, 0.4365], ["P", "2b", 0.5, 0, 0.0388], ["S", "4c", 0.2761, 0, 0.2288], ["S", "4e", 0.5, 0.1447, 0.8403], ["Br", "4d", 0, 0.1693, 0.6883]], "relaxed_in": "r²SCAN", "starting_structure": "a calculated one, made by putting other elements into a structure from the Materials Project or the Crystallography Open Database and relaxing it with the learned potential PET-OMat"}, "ground_state": {"method": "r²SCAN", "program": "our DFT code", "energy_above_hull_meV_per_atom": 0, "magnetic_order": "none"}, "notes_on_the_results": {"notes": ["Part of P 3p lies far down, among the s bands, which pull its lower mark down to −13.5 eV, and can pull its centre too, which comes out at −7.93 eV, so neither is given as a value.", "Part of S 3p lies far down, among the s bands, which pull its lower mark down to −6.4 eV, so that isn't given as a value.", "The rest of the states lies in shells that aren't named, such as most elements' outer s, or in no orbital, as between the atoms. At the conduction-band bottom it is so large that the named shells are a poor description. Most metals' empty p shells aren't projected on, so their neighbours' counts and shares take in part of that weight."]}, "run_times": {"this_property": ["Our DFT code, r²SCAN single point with density of states (12 atoms, 100 k-points, 800-point k-mesh for the density of states): 65 s on 16 vCPUs (Intel Xeon)."]}}